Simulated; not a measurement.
{"formula": "CrP5O15", "space_group": "P2_1/m", "property": "refractive index and optical absorption", "method": {"name": "r²SCAN+U+rVV10 by independent particles, moved to HSE06's gap, without excitons, local fields, phonons or spin–orbit coupling", "program": "dft", "known_error": "We have no test on magnets, and in our tests on 54 other crystals with direct gaps over 1.2 eV, it missed the refractive index measured below the gap by 3% on average."}, "notes": ["The onsets share the error of HSE06's gap. In our tests on 44 magnetic insulators of 3d metals, HSE06 missed the measured gap, mostly an edge of absorption, by 0.7 eV on average, and was usually too wide.", "The remaining notes are on the crystal's structure and ground state.", "r²SCAN+U+rVV10 can choose the wrong magnetic order, or give one to a crystal that really has none."], "caution": "Some of these results are doubtful; see the notes after them.", "values": {"refractive_index_at_long_wavelengths": 1.92, "electronic_permittivity": 3.76, "refractive_index_at_589_nm": 1.21, "refractive_index_at_589_nm_by_polarisation": {"at 15° from c": 0.11, "along b": 1.68, "at 28° from a": 1.86}, "birefringence_at_long_wavelengths": 0.649, "birefringence_at_589_nm": 1.747, "abbe_number": null, "onset_of_direct_absorption_at_1_per_μm_eV": 1.51, "onset_above_band_gap_eV": 0.0, "onset_of_direct_absorption_at_10_per_μm_eV": 1.55, "direct_absorption_at_589_nm_per_μm": 10, "efficiency_of_an_ideal_solar_cell_0.5_μm_thick_by_direct_absorption_percent": 28.9}, "structure": {"cell": {"a": 5.022, "b": 13.369, "c": 8.662, "beta": 102.58}, "sites": [["Cr", "2a", 0, 0, 0], ["P", "2e", -0.0541, 0.25, 0.5128], ["P", "4f", 0.1658, 0.572, 0.6851], ["P", "4f", 0.5055, 0.6396, 0.9858], ["O", "2e", 0.1291, 0.25, 0.6749], ["O", "2e", 0.5511, 0.25, 0.9646], ["O", "2e", 0.6591, 0.25, 0.5365], ["O", "4f", -0.0196, 0.532, 0.7901], ["O", "4f", 0.0125, 0.16, 0.4089], ["O", "4f", 0.1914, 0.1227, 0.9769], ["O", "4f", 0.286, 0.5011, 0.5931], ["O", "4f", 0.3422, 0.5711, 0.066], ["O", "4f", 0.3976, 0.6392, 0.8011]], "relaxed_in": "r²SCAN+U+rVV10 (U = 1 eV on Cr)", "starting_structure": "a calculated one from the Materials Project"}, "ground_state": {"method": "r²SCAN+U+rVV10", "program": "dft", "energy_above_hull_meV_per_atom": 117, "magnetic_order": "ferrimagnetic", "kind_of_order_is_decided_in_this_method": false}, "notes_on_the_results": {"notes": ["Every transition is moved up by 0.87 eV, which makes the least direct gap 1.51 eV, as in HSE06. That is also its band gap.", "The transition across r²SCAN+U+rVV10's least direct gap, at Γ, is weak: its Kane energy 2|p|²/m is 0.38 eV, as a mean over polarisations. That is summed over the 2 transitions within about 0.03 eV of the lowest. No transition at that point up to 3.0 eV higher has a mean Kane energy of 1 eV. But absorption is strong just above that gap, so the transition across the least direct gap doesn't describe the edge.", "Some polarisation reaches 1 per μm at 1.51 eV, and at 1.81 eV all of them do, a spread of 0.29 eV. The first polarisation lies at 21° from c and the last at 24° from a, 81° apart.", "Up to 9 eV, the mean ε₂, smoothed by 0.1 eV, has peaks of 6.2 at 1.7 eV, 2.0 at 3.1 eV, 0.77 at 4.2 eV and 1.4 at 6.0 eV.", "Light of 589 nm lies above the direct gap, so the index there is the real part of a complex one, which we haven't tested and which can change fast with the wavelength. The mean index rises by 0.2374 from 656 to 486 nm, for an Abbe number of 0.9, which doesn't count, since the crystal absorbs at or near those wavelengths.", "The mean indices, the absorption, its onsets and the efficiency are from n and k averaged over the three principal polarisations, whose permittivities are the eigenvalues of the complex tensor. The electronic permittivity is the mean of those eigenvalues in the static limit, and so needn't be the mean index squared. At 589 nm the three polarisations have indices of 0.11, 1.68 and 1.86, and coefficients 4πk/λ of 29, 0.82 and 0.87 per μm. The onsets that are given for single polarisations are for linear ones, which needn't be these. Where the polarisations differ much, a real film or powder can be far from their mean, depending on its grains' size and orientation. For the first polarisation, ε₁ is negative, and a flat face would reflect 86% of the light, so the coefficient says how fast light dies away inside the crystal, and not how much of a beam is absorbed. Strong transitions at lower photon energies push at least one polarisation's ε₁ near or below zero there. Local fields and those transitions' lifetimes would move and weaken that resonance, so the values at this wavelength are only rough.", "Sunlight (AM1.5G) offers 28.5 mA/cm² above the band gap of 1.51 eV, of which a film 500 nm thick on a mirror, with no reflection at its front, absorbs 25.9. With only the radiative loss of a perfect absorber with that gap, a film's efficiency would be 28.9%. That is as uncertain as the absorption near the edge.", "The shift exceeds the gap that it corrects, so the strength of the absorption near the edge is uncertain. Where that absorption is strong, the index is uncertain too, even at long wavelengths. In a magnet one shift for all transitions is crude, and those within an ion's own shell, which colour many such crystals, are missing. Local fields would lower the index and the absorption most for light polarised perpendicular to its layers. In our tests on four layered semiconductors, that index less the one within the layers was 0.2 to 0.6 too high, so a large birefringence may be half the real one, and a small one many times too small or of the wrong sign.", "The remaining notes are on the crystal's structure and ground state.", "The crystal's relaxation moved far from the starting structure.", "The magnetic order is undecided, since the lowest states are too close to rank with confidence.", "In our tests on oxides of tetravalent or pentavalent Cr, so narrow a gap in r²SCAN with a U was typically a quarter of HSE06's. So it may be several times too narrow, though the only one that we could set against measurement was too wide."]}, "run_times": {"this_property": ["HSE06 single point with band energies (42 atoms, 12 k-points, bands at 4 k-points, spin-polarised): 2.1 min on 32 vCPUs (Intel Xeon).", "r²SCAN+U+rVV10 single point with independent-particle optics (42 atoms, 160 k-points, 263 bands, k·p interpolation between the k-points, spin-polarised): 6.0 min on 16 vCPUs (Intel Xeon).", "r²SCAN+U+rVV10 single point with independent-particle optics (42 atoms, 160 k-points, 1 k-point for the optics, 63 empty bands, spin-polarised): 13 min on 16 vCPUs (Intel Xeon).", "Together these used 6.1 vCPU-hours."]}}